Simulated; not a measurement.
{"series": "The residual resistivity of Cu (fcc) with Cl on sites of Cu", "what_changes": "their number", "about": "These values are gathered from the members' own records, and the series may have further members that aren't given here. A pair of members is compared in the methods that have both. The methods disagree on it if two put it in opposite orders, each by more than any stated margin, and it's otherwise too close to tell if one is within that margin. Signs are counted likewise. A percentage is null where the mean size is within the margin. Agreement between methods doesn't show that they're right.", "quantities": [{"quantity": "the residual resistivity, in µΩ·cm", "methods_and_checks": ["The Kubo–Greenwood formula on plane-wave DFT in VASP, with our own extrapolation from an added scattering rate η to none, in three random supercells of about 200 sites, with their atoms at rest after relaxations by a learned potential and then PBEsol. The cells' scatter leaves a value unsure by several per cent or more, in all the methods alike, so close members' order is unsure. We didn't calculate whether a crystal would hold so much disorder. We compared about 680 of our results with about 3 defects for each 100 sites, in PBEsol, with the dilute limit by another method and program, which they needn't match exactly. In hosts with ample carriers, about 530 defects with no spin gave a median of 0.99 times that limit, with four fifths between 0.78 and 1.22 times, and all between 0.3 and 2.5. Another 70 weak scatterers, whose limit is under 5 µΩ·cm, gave 0.8 to 2.3 times, and 34 that were run with spin 0.2 to 1.9. In semimetals and other hosts with few carriers, 46 gave 0.1 to 3.3 times. That leaves out the cases that we call unresolved and ten whose guests lay in another place, and no larger amount was compared. The functionals share these errors, so their spread is no bound on them. This method narrowly passed its lab check on crystals. r²SCAN (or PBEsol, for three with moments) was off by a factor of 1.32 on average, where our limit for passing is 1.35, against the measured residual resistivities of 21 crystals with 2 to 26% of vacancies or solutes. It gave 0.6 to 1.3 times the measured value, but 3.5 times for one nitride whose perfect crystal is unstable. It put in the right order all ten pairs that differ only in amount, and whose measured values differ by over 20%. None had interstitials or exchanged atoms, and none was of NiAl, TiN, Ru, Mo, Rh or Ir."], "members": [{"member": "2.9 for each 100 of all its sites", "r²SCAN": 20.6, "PBEsol": 20.5, "LDA": 20.4}, {"member": "5.8 for each 100 of all its sites", "r²SCAN": 51.9, "PBEsol": 51.2, "LDA": 50.7}, {"member": "12.0 for each 100 of all its sites", "note": "In the relaxation up to 62% of a cell's atoms on sites moved by over 0.6 Å, so the lattice has partly rebuilt itself, and the name says only how it began. A cell changed its shape by 13%, which a film's surroundings might not allow.", "r²SCAN": 111.0, "PBEsol": 107.0, "LDA": 106.0}], "agreement": {"margin": 2.0, "all methods": {"on_each_member's_sign": {"agree": 3, "disagree": 0}, "on_each_pair's_order": {"agree": 3, "disagree": 0}}, "PBEsol against r²SCAN": {"on_each_member's_sign": {"agree": 3, "disagree": 0}, "on_each_pair's_order": {"agree": 3, "disagree": 0}, "mean_difference": -1.6, "mean_absolute_difference_as_percent_of_the_mean_size": 2.6, "mean_absolute_difference_in_changes_between_members_as_percent_of_their_mean_size": 4.3}, "LDA against r²SCAN": {"on_each_member's_sign": {"agree": 3, "disagree": 0}, "on_each_pair's_order": {"agree": 3, "disagree": 0}, "mean_difference": -2.13, "mean_absolute_difference_as_percent_of_the_mean_size": 3.5, "mean_absolute_difference_in_changes_between_members_as_percent_of_their_mean_size": 5.3}}}]}